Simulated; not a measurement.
{"formula": "Ba3TeS2", "space_group": "P-3m1", "property": "dielectric response", "method": {"name": "r²SCAN perturbation theory for the field, and r²SCAN+rVV10 finite displacements for the vibrations, at 0 K", "program": "dft", "known_error": "In our tests against measurements, in r²SCAN, electronic permittivities of main-group and closed-shell compounds were typically 4% too high (65 crystals), and static ones under 20 were 4% off (85, mostly measured at room temperature)."}, "notes": ["The indices and the reflectance, at normal incidence, hold well below the gap and above the vibrations, and the polarisability is by Clausius and Mossotti's relation. A single permittivity is a mean over directions, and the single index and the reflectance follow from the mean electronic permittivity. The principal indices are listed lowest first, and the birefringence is their spread.", "Tensors have x along a and y in the plane of a and b, and a Born tensor is that of the atom at its site's listed position, with a row for each direction of the field. An element's sites are numbered in the structure's order.", "The listed frequencies are harmonic, at Γ and transverse, with each degenerate set given once. Stability away from Γ wasn't calculated.", "The values leave out spin–orbit coupling.", "The remaining notes are on the crystal's structure and ground state.", "The gap in r²SCAN+rVV10 is typically 20 to 30% too narrow, by our tests.", "With spin–orbit coupling a gap in r²SCAN+rVV10 is usually too narrow, so it needn't be nearer the real one than the gap without."], "structure": {"cell": {"a": 4.654, "c": 11.467}, "sites": [["Ba", "1a", 0, 0, 0], ["Ba", "2d", "1/3", "2/3", 0.3124], ["Te", "1b", 0, 0, 0.5], ["S", "2d", "1/3", "2/3", 0.8436]], "relaxed_in": "r²SCAN+rVV10", "starting_structure": "a calculated one from the Open Quantum Materials Database"}, "values": {"static_permittivity": 12.5, "electronic_permittivity": 4.84, "ionic_permittivity": 7.65, "refractive_index": 2.2, "principal_refractive_indices": [2.189, 2.206, 2.206], "birefringence": 0.017, "reflectance_below_the_gap": 0.141, "electronic_polarisability_Å3_per_formula_unit": 28.8, "static_permittivity_tensor": [[12.6, 0, 0], [0, 12.6, 0], [0, 0, 12.4]], "electronic_permittivity_tensor": [[4.86, 0, 0], [0, 4.86, 0], [0, 0, 4.79]], "born_charges_e": [{"site": "Ba1", "mean": 2.65, "tensor": [[2.61, 0, 0], [0, 2.61, 0], [0, 0, 2.73]]}, {"site": "Ba2", "mean": 2.52, "tensor": [[2.53, 0, 0], [0, 2.53, 0], [0, 0, 2.51]]}, {"site": "Te", "mean": -2.37, "tensor": [[-2.38, 0, 0], [0, -2.38, 0], [0, 0, -2.34]]}, {"site": "S", "mean": -2.67, "tensor": [[-2.65, 0, 0], [0, -2.65, 0], [0, 0, -2.71]]}], "infrared_active_frequencies_cm-1": [61, 92, 97, 125, 149, 180], "permittivity_that_each_adds": [0.12, 0.25, 1.25, 1.57, 3.75, 0.7], "other_optical_frequencies_cm-1": [66, 106, 161, 225], "highest_polar_longitudinal_frequency_cm-1": 237}, "ground_state": {"method": "r²SCAN+rVV10", "program": "dft", "energy_above_hull_meV_per_atom": 27, "magnetic_order": "none"}, "notes_on_the_results": {"notes": ["Of the 7.65 that the ions add to the mean permittivity, 3.75 comes from the vibration at 149 cm⁻¹ (kinetic energy 87% S and 13% Ba), 1.57 from that at 125 cm⁻¹ (55% Ba, 26% Te and 19% S) and 1.25 from that at 97 cm⁻¹ (61% Te and 39% Ba). The lowest vibration that adds 0.1 or more is at 61 cm⁻¹ (80% Ba and 18% Te), and adds 0.12. The polar vibrations' mean frequency, weighted by what each adds and taken over inverse squares, is 125 cm⁻¹.", "The lowest optical vibration's kinetic energy is 80% Ba and 18% Te, and the highest one's 90% S.", "The structure's symmetry forbids piezoelectricity."]}, "run_times": {"this_property": ["r²SCAN+rVV10 finite-difference Γ-point phonons with their ground state (6 atoms, 72 k-points): 26 s on 16 vCPUs (AMD EPYC).", "r²SCAN DFPT permittivity and Born charges with their ground state (6 atoms, 72 k-points, further k-points of its own for the field's response): 56 s on 4 vCPUs (AMD EPYC).", "Together these used 11 vCPU-minutes."]}}